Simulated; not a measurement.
{"formula": "Ho3FeB7", "space_group": "Cmcm", "property": "plasma frequency and Fermi velocity", "method": {"name": "r²SCAN", "program": "Our DFT code and BoltzTraP2 26.3.1", "known_error": "In our tests on 28 metals, its plasma frequencies missed the measured ones by 13% in the median and were mostly too high, most of all in the magnets Fe and FeSn, at 1.7 and 2.6 times the measured."}, "notes": ["BoltzTraP2 interpolated the bands from 420 irreducible k-points. The sums over the Fermi surface are at 300 K, without spin–orbit coupling. The plasma frequency is Drude's, unscreened. All electrons are taken to have one mean free path λ, which isn't calculated. Correlations that make electrons heavier are left out.", "These are the figures of the magnetic order that is given, and can change much with that order.", "The remaining notes are on the crystal's structure and ground state.", "Ho is calculated as trivalent, with its 4f electrons held in the core, so their moment and levels are left out. Its PAW file is pslibrary's, regenerated with an added f projector that was set by agreement with VASP."], "caution": "The crystal's structure or ground state is in some doubt; see the notes after the results.", "values": {"plasma_frequency_eV": 1.94, "rms_fermi_velocity_1e5_m_per_s": 2.92, "resistivity_times_mean_free_path_1e-16_ohm_m2": 41.0, "lowest_plasma_frequency_eV": 1.71, "highest_plasma_frequency_eV": 2.27, "resistivity_times_mean_free_path_along_best_axis_1e-16_ohm_m2": 29.3, "resistivity_times_mean_free_path_along_worst_axis_1e-16_ohm_m2": 52.8, "spin_polarisation_of_current_percent": 3}, "structure": {"cell": {"a": 3.393, "b": 15.6, "c": 9.25}, "sites": [["Ho", "4c", 0, 0.2431, 0.25], ["Ho", "8f", 0, 0.1048, 0.5601], ["Fe", "4c", 0, 0.0541, 0.25], ["B", "4c", 0, 0.4591, 0.25], ["B", "8f", 0, 0.2726, 0.5328], ["B", "8f", 0, 0.3701, 0.6532], ["B", "8f", 0, 0.4784, 0.5991]], "relaxed_in": "r²SCAN", "starting_structure": "a calculated one from the Materials Project"}, "ground_state": {"method": "r²SCAN", "program": "our DFT code", "energy_above_hull_meV_per_atom": 0, "magnetic_order_without_4f_moments": "ferromagnetic", "kind_of_order_is_decided_in_this_method": false}, "notes_on_the_results": {"notes": ["The plasma frequency is 2.27 eV along a, 1.77 along c and 1.71 along b, with a root mean square of 1.94.", "The resistivity times λ is 29.3 × 10⁻¹⁶ Ω m² along a, 49.8 along c and 52.8 along b, with a harmonic mean of 41.0.", "The mean plasma frequency is 1.39 eV for the majority spin and 1.35 eV for the minority spin, which add in squares. In these sums the two spins have 0.08 and 0.11 states per eV and atom, with root-mean-square velocities of 3.17 and 2.70 × 10⁵ m/s. With one relaxation time, the current's spin polarisation is 3%, in favour of the majority spin.", "The remaining notes are on the crystal's structure and ground state.", "The magnetic order is undecided, since the lowest states are too close to rank with confidence. DFT often gives a metal weak moments, outside its 4f shells, that the real one lacks, so this one's may not be real."]}, "run_times": {"this_property": ["Our DFT code, r²SCAN single point with band energies, 5 runs (22 atoms, 576 k-points, spin-polarised): from 56 s (bands at 72 k-points) to 73 s (bands at 165 k-points) on 16 vCPUs, summing to 5.3 min.", "BoltzTraP2, band interpolation and Boltzmann transport, 3 runs (22 atoms, 12 bands): from 4 s (72 irreducible k-points) to 5 s (420 irreducible k-points) on 4 vCPUs (AMD EPYC), summing to 13 s.", "Together these used 86 vCPU-minutes."]}}